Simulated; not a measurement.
{"formula": "Y2Sc3Si4", "space_group": "P2_1/c", "property": "Bader charges", "method": {"name": "r²SCAN, with Bader's analysis of the density", "program": "our DFT code", "known_error": "In our tests on over 100 crystals, our DFT code's and VASP's mean charges of an element differed by 0.01 e in the median, and by about 0.3 e at most, in perchlorates, where our DFT code's match a calculation with all the electrons."}, "notes": ["A Bader charge is not an oxidation state: in a salt it's usually smaller, and in an alloy it also counts how the atoms share the space.", "Our own script averages the atoms' charges, and gives any maximum of the density on a bond between two like atoms of a non-metal or metalloid to those atoms.", "Electrons between the atoms, as in an electride, count as an atom's unless the density has a maximum there."], "values": {"mean_charges_e": {"Y": 1.58, "Sc": 1.47, "Si": -1.89}, "mean_basin_volumes_Å3": {"Y": 16.5, "Sc": 11.8, "Si": 28.8}}, "structure": {"cell": {"a": 7.378, "b": 7.401, "c": 7.077, "beta": 108.16}, "sites": [["Y", "4e", 0.3049, 0.1749, 0.4263], ["Sc", "2a", 0, 0, 0], ["Sc", "4e", 0.2503, 0.6789, 0.2507], ["Si", "4e", 0.0063, 0.1214, 0.6275], ["Si", "4e", 0.4223, 0.5359, 0.6339]], "relaxed_in": "r²SCAN", "starting_structure": "a calculated one from the Alexandria database"}, "ground_state": {"method": "r²SCAN", "program": "our DFT code", "energy_above_hull_meV_per_atom": 0, "magnetic_order": "none"}, "run_times": {"this_property": ["Our DFT code, r²SCAN single point with Bader charges (18 atoms, 280 k-points): 19 s on 16 vCPUs (AMD EPYC)."]}}